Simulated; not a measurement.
{"formula": "RbMgZnBr5", "space_group": "C2/c", "property": "Bader charges", "method": {"name": "r²SCAN+rVV10, with Bader's analysis of the density", "program": "our DFT code", "known_error": "In our tests on over 100 crystals, our DFT code's and VASP's mean charges of an element differed by 0.01 e in the median, and by about 0.3 e at most, in perchlorates, where our DFT code's match a calculation with all the electrons."}, "notes": ["Sites are numbered by element in the order of the structure's list, and are given only where an element's atoms differ by 0.05 e or more.", "A Bader charge is not an oxidation state: in a salt it's usually smaller, and in an alloy it also counts how the atoms share the space.", "Our own script averages the atoms' charges, and gives any maximum of the density on a bond between two like atoms of a non-metal or metalloid to those atoms.", "The remaining notes are on the crystal's structure and ground state.", "The gap of a halide in r²SCAN+rVV10 is typically 25 to 35% too narrow, by our tests."], "structure": {"cell": {"a": 9.122, "b": 12.068, "c": 9.57, "beta": 111.83}, "sites": [["Rb", "4e", 0, 0.3505, 0.25], ["Mg", "4a", 0, 0, 0], ["Zn", "4e", 0, 0.6882, 0.25], ["Br", "4e", 0, 0.073, 0.25], ["Br", "8f", 0.1153, 0.2027, 0.6075], ["Br", "8f", 0.1914, 0.4234, 0.9449]], "relaxed_in": "r²SCAN+rVV10", "starting_structure": "a calculated one from the Alexandria database"}, "values": {"mean_charges_e": {"Rb": 0.85, "Mg": 1.72, "Zn": 1.04, "Br": -0.72}, "charges_of_unlike_sites_e": {"Br1": -0.84, "Br2": -0.69, "Br3": -0.69}, "mean_basin_volumes_Å3": {"Rb": 28.1, "Mg": 6.1, "Zn": 13.8, "Br": 39.2}}, "ground_state": {"method": "r²SCAN+rVV10", "program": "our DFT code", "energy_above_hull_meV_per_atom": 32, "magnetic_order": "none"}, "run_times": {"this_property": ["Our DFT code, r²SCAN+rVV10 single point with Bader charges (16 atoms, 84 k-points): 20 s on 16 vCPUs (Intel Xeon)."]}}